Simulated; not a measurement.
{"material": "amorphous W₇₉Ta₂₁", "nominal_atomic_percent": {"Ta": 21.0, "W": 79.0}, "how_its_cells_were_made": "The learned potential PET-MAD-S 1.6 cooled 6 melts of about 99 atoms (starting temperature 3300 to 3700 K) at 27 to 260 K/ps, with its pressure corrected to DFT's, to 45% of their starting temperature, and then to 300 K in a few ps. VASP, in r²SCAN at one k-point, without spin, then relaxed each glass's atoms and volume at 0 K. So fast a quench leaves more disorder than a real glass has, and the composition may really crystallise or unmix.", "cell": "Number 4 of 5. One cell's values scatter about the glass's.", "atoms_in_the_cell": {"Ta": 22, "W": 81}, "structure": {"method": "A learned potential's quench, relaxed in r²SCAN by VASP.", "cubic_cell_side_angstrom": 12.032, "positions_angstrom": {"Ta": [[7.91, 4.69, 9.71], [8.65, 5.63, 0.31], [5.2, 2.8, 10.5], [9.84, 1.15, 3.89], [8.96, 0.73, 0.78], [5.35, 6.36, 4.4], [9.49, 6.02, 3.05], [4.35, 10.88, 4.72], [11.31, 5.45, 1.13], [9.62, 10.63, 2.59], [1.31, 7.36, 0.6], [3.54, 8.13, 5.85], [3.46, 5.53, 11.15], [2.33, 9.0, 3.23], [3.69, 4.75, 6.21], [6.37, 11.54, 6.81], [10.66, 0.29, 10.15], [11.63, 10.67, 4.36], [7.37, 3.14, 0.34], [6.25, 0.51, 0.47], [11.0, 5.05, 8.54], [8.93, 11.0, 5.61]], "W": [[2.44, 4.08, 8.95], [2.9, 1.32, 9.47], [4.68, 3.26, 1.11], [6.92, 4.7, 2.62], [7.08, 7.19, 1.89], [6.07, 5.51, 11.75], [3.54, 6.69, 8.3], [10.3, 10.27, 11.9], [1.85, 9.01, 7.94], [0.65, 8.28, 5.58], [9.72, 9.41, 9.31], [4.71, 10.57, 1.8], [11.11, 0.83, 6.71], [0.97, 11.83, 8.54], [4.38, 2.32, 7.54], [7.38, 9.8, 1.15], [2.44, 2.85, 11.53], [4.34, 6.0, 1.82], [6.32, 4.05, 5.52], [2.07, 2.06, 2.12], [9.49, 3.28, 1.83], [3.03, 10.83, 9.88], [11.94, 2.62, 0.37], [7.98, 10.95, 10.74], [11.55, 0.49, 1.82], [0.53, 1.24, 4.45], [8.37, 8.69, 3.72], [1.71, 3.74, 4.58], [5.68, 0.14, 9.43], [5.61, 1.56, 5.31], [7.92, 8.09, 11.09], [5.43, 8.73, 3.32], [0.61, 4.74, 11.01], [11.26, 10.35, 7.34], [10.49, 6.06, 5.9], [2.7, 6.33, 3.97], [5.4, 10.06, 10.93], [11.64, 3.33, 3.05], [0.26, 2.36, 9.46], [9.75, 8.52, 5.95], [9.71, 2.51, 8.42], [0.22, 5.76, 3.95], [8.28, 1.7, 5.91], [3.05, 1.45, 4.92], [8.47, 4.48, 7.04], [6.98, 11.44, 3.54], [5.4, 4.7, 8.55], [1.08, 0.14, 11.63], [6.52, 8.98, 5.73], [2.6, 9.86, 0.37], [4.59, 1.02, 2.76], [1.97, 4.65, 1.67], [11.37, 8.1, 3.26], [10.65, 6.89, 10.71], [5.75, 7.34, 9.8], [7.91, 6.45, 5.12], [9.83, 8.08, 1.15], [7.96, 1.61, 10.35], [6.91, 2.35, 8.03], [1.65, 11.02, 5.79], [6.07, 6.78, 7.13], [8.66, 7.06, 8.09], [4.32, 3.72, 3.58], [11.17, 3.41, 6.04], [0.23, 9.88, 1.48], [1.2, 6.75, 9.53], [3.58, 11.79, 7.28], [3.18, 8.29, 10.41], [1.61, 2.28, 7.02], [11.33, 7.77, 7.99], [4.66, 9.39, 8.06], [2.14, 11.61, 2.69], [10.0, 3.55, 10.99], [4.97, 8.06, 0.41], [0.33, 9.51, 10.21], [9.0, 3.85, 4.48], [1.25, 5.96, 6.72], [3.67, 0.45, 0.08], [8.64, 12.01, 8.27], [7.2, 9.5, 8.47], [7.05, 2.12, 3.09]]}}, "density": {"method": "The volume that VASP's r²SCAN gave after the learned potential's quench.", "known_error": "Against 31 measured amorphous metals it was 3% high on average, and its root-mean-square error in a change was 9%.", "g_per_cm3": 18.0}, "resistivity": {"method": "Calculated by the Kubo–Greenwood formula, in r²SCAN without spin, by our plane-wave PAW DFT code, at 500 eV on a shifted 3×3×3 mesh. The formula's delta function is broadened to a half-width of 0.1 eV at 1/e of its height. The conductivity is averaged over the axes. The structure is VASP's relaxed one, with no thermal motion, so the temperature enters only by the Fermi function. Spin–orbit coupling, localisation beyond the cell, and a real sample's impurities, voids and surfaces are left out.", "known_error": "It narrowly missed our bar on 93 measured amorphous metals with under 40% of Mn, Fe and Co. It was about 10% low on average, and the root-mean-square error of the logarithm was 26% (32% among films), against 53% for one constant. By a split made afterwards, the 71 that are based on transition metals give 21% against 28%, with 83% of clearly different pairs in the right order, where our bar is 85%. All ten that measure over 300 µΩ cm came out at 0.4 to 0.7 of that. Only one of the 93 held nitrogen, and none was a boride or phosphide of an early transition metal.", "cautions": ["Some of these results are doubtful; see the notes after them."], "at_300_k_microohm_cm": 136.0, "at_other_broadenings_microohm_cm": {"0.05 eV": 143.0, "0.2 eV": 134.0, "0.4 eV": 131.0}, "notes_on_the_results": {"cautions": ["In this cell, Bragg reflections are stronger than in most of our glasses, and such partial order can lower the resistivity.", "Among the checked alloys that were calculated at 100 to 200 µΩ cm, one constant did as well as this method (22%), so a small difference from another such alloy may not be real."]}}, "density_of_states": {"method": "Our sums over the same levels, in r²SCAN without spin, by our plane-wave PAW DFT code, each broadened by exp(−x²/s²) with s = 0.15 eV, and counting both spins.", "known_error": "It wasn't checked against measurements. A measured Sommerfeld coefficient is larger than the bare one, by the electrons' coupling to vibrations and spins.", "at_the_fermi_level_per_ev_and_atom": 0.69}, "run_times": ["r²SCAN ground state and Kubo–Greenwood sums in our DFT code (103 atoms): 394 s on 16 vCPUs (AMD EPYC)."]}